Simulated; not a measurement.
{"formula": "PbF2", "space_group": "Pnma", "property": "Seebeck coefficient against doping and temperature", "of": {"carriers": "holes"}, "method": {"name": "Boltzmann equation at a constant relaxation time, on r²SCAN's bands with spin–orbit coupling", "program": "The DFT code and BoltzTraP2 26.3.1", "known_error": "In our only tests with gaps over 1 eV in r²SCAN, on three oxides and TiCoSb, whose gaps reach 2.2 eV, it fell short of all 14 measured coefficients, typically by a third."}, "notes": ["BoltzTraP2 interpolated the bands from 206 k-points that symmetry leaves distinct, and misses further points near the edges by about 4 meV.", "Each mass is that of one parabolic band with as many holes and the same conductivity or Seebeck coefficient.", "The values without an axis are for grains of all orientations side by side.", "While one sign of carrier conducts, the coefficient depends on how the relaxation time changes with energy, and not on its length. The second set of values has scattering in proportion to the density of states, which in doped crystals missed measurements by more, nearly always falling short, and sometimes had the wrong sign.", "Doping only moves the Fermi level in the static crystal's bands, which is crude at 10²¹ per cm³. Phonon drag and polarons are left out, and whether the crystal can be so doped or so heated isn't calculated.", "The remaining notes are on the crystal's structure and ground state.", "Without spin–orbit coupling, the gap in r²SCAN of a halide of Tl or Pb is typically about 10% too narrow.", "With spin–orbit coupling a gap in r²SCAN is usually too narrow, so it needn't be nearer the real one than the gap without."], "caution": "Some of these results are doubtful; see the notes after them.", "values": {"net_doping_per_cm3": [1e+18, 1e+19, 1e+20, 1e+21], "seebeck_coefficient_microvolt_per_K": {"300 K": [633, 435, 246, 102], "600 K": [750, 552, 356, 179], "900 K": [810, 611, 414, 224]}, "seebeck_coefficient_with_scattering_by_density_of_states_microvolt_per_K": {"300 K": [557, 360, 174, 31], "600 K": [663, 465, 270, 99], "900 K": [731, 533, 336, 154]}, "seebeck_coefficient_by_axis_microvolt_per_K": {"a": {"300 K": [639, 442, 252, 113], "600 K": [765, 566, 371, 194], "900 K": [820, 622, 425, 233]}, "b": {"300 K": [626, 429, 240, 90], "600 K": [737, 539, 343, 166], "900 K": [800, 601, 404, 216]}, "c": {"300 K": [634, 437, 246, 103], "600 K": [747, 549, 353, 176], "900 K": [807, 609, 411, 222]}}, "conductivity_over_relaxation_time_1e18_per_ohm_m_s": {"300 K": [0.014, 0.14, 1.4, 12], "600 K": [0.011, 0.11, 1.1, 9.7], "900 K": [0.0089, 0.089, 0.89, 8.2]}, "conductivity_over_relaxation_time_by_axis_1e18_per_ohm_m_s": {"a": {"300 K": [0.014, 0.14, 1.4, 12], "600 K": [0.012, 0.12, 1.2, 11], "900 K": [0.01, 0.1, 0.99, 9.5]}, "b": {"300 K": [0.016, 0.16, 1.5, 12], "600 K": [0.011, 0.11, 1.1, 9.4], "900 K": [0.0086, 0.086, 0.85, 7.7]}, "c": {"300 K": [0.014, 0.14, 1.3, 11], "600 K": [0.01, 0.1, 1.0, 9.0], "900 K": [0.0082, 0.082, 0.82, 7.5]}}, "fermi_level_below_the_valence_band_top_eV": {"300 K": [-0.12, -0.06, 0.0, 0.1], "600 K": [-0.32, -0.2, -0.08, 0.06], "900 K": [-0.54, -0.36, -0.18, 0.01]}, "conductivity_mass_in_electron_masses": {"300 K": [2.0, 2.0, 2.0, 2.4], "600 K": [2.5, 2.5, 2.6, 2.9], "900 K": [3.1, 3.2, 3.2, 3.4]}, "seebeck_mass_in_electron_masses": {"300 K": [2.9, 3.0, 3.0, 3.7], "600 K": [3.6, 3.6, 3.7, 4.0], "900 K": [3.9, 3.9, 3.9, 3.9]}, "highest_power_factor_over_relaxation_time_1e10_W_per_m_K2_s": {"300 K": 12, "600 K": 31, "900 K": 41}, "doping_at_that_power_factor_per_cm3": {"300 K": 9e+20, "600 K": 1e+21, "900 K": 1e+21}, "seebeck_coefficient_at_that_power_factor_microvolt_per_K": {"300 K": 109, "600 K": 179, "900 K": 224}, "gap_of_these_bands_eV": 4.39}, "structure": {"cell": {"a": 6.419, "b": 3.884, "c": 7.683}, "sites": [["Pb", "4c", 0.2445, 0.25, 0.1043], ["F", "4c", 0.0271, 0.25, 0.8482], ["F", "4c", 0.1406, 0.25, 0.4362]], "relaxed_in": "r²SCAN", "starting_structure": "a measured one from the Crystallography Open Database"}, "ground_state": {"method": "r²SCAN", "program": "dft", "energy_above_hull_meV_per_atom": 0, "magnetic_order": "none"}, "notes_on_the_results": {"notes": ["The bands have a gap of 4.39 eV, against a gap of 4.78 eV without spin–orbit coupling.", "Within 0.3 eV of their top, the valence bands have maxima at a point near k = (0, 0.36, 0) (2 valleys) and at the zone-boundary point k = (0, 0, 0.5) (one valley, 0.17 eV lower). Here k is in the reciprocal axes of the conventional cell. Valleys with a barrier of under 15 meV between them count as one.", "The highest power factor is sought among the dopings of 10¹⁷ to 10²¹ per cm³ that give the coefficient the carriers' own sign, and leave the Fermi level within 0.5 eV of the gap. At 600 and 900 K it is still rising at one of those limits."]}, "run_times": {"this_property": ["r²SCAN+SOC single point with band energies, 3 runs (12 atoms, 54 k-points): from 17 s (bands at 45 k-points) to 33 s (bands at 166 k-points) on 16 vCPUs (Intel Xeon), summing to 69 s.", "BoltzTraP2, band interpolation and Boltzmann transport (12 atoms, 8 bands, 206 irreducible k-points): 4 s on 4 vCPUs (Intel Xeon).", "BoltzTraP2, band interpolation and search for valleys (12 atoms, 8 bands, 206 irreducible k-points): 2 s on 4 vCPUs (Intel Xeon).", "Together these used 19 vCPU-minutes."]}}